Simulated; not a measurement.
{"formula": "SrCuScS3", "space_group": "Cmcm", "property": "point defect", "of": {"defect": "La on Sr's site"}, "method": {"name": "HSE06 supercell at one k-point, with the atoms held where r²SCAN left them after a search in PBEsol, and corrected for its size", "program": "VASP 6.6.1, with our DFT code for the band gap and the permittivities, and pydefect 0.10.1 for the correction"}, "notes": ["Charges from +1 to −1 were calculated, in a supercell of 60 atoms whose images lie 9.7 Å apart. There, at one mean-value k-point, away from Γ, VASP relaxed ten defect structures with PBEsol, and then, with r²SCAN, the best at each charge that the defect held. A relaxation stops, often at its first step in the second functional, once it is predicted to gain under 4 meV more in the first or 8 meV in the second, and that gain is counted. One that runs out of steps may have up to 50 meV left. The size correction (after Kumagai and Oba) uses a static permittivity of 13 to 21 by axis.", "Only the nearest neighbours are listed, so longer bonds may be left out.", "A shallow level's depth isn't the hybrid's own, since the model takes its mass and permittivity from the study in r²SCAN.", "The remaining notes are on the crystal's structure and ground state.", "r²SCAN puts Cu's and Ag's filled d levels too high, so such a compound's gap is typically 0.6 to 1.1 eV too narrow, and can close."], "caution": "Some of these results are doubtful; see the notes after them.", "structure": {"cell": {"a": 3.827, "b": 12.906, "c": 9.744}, "sites": [["Sr", "4c", 0, 0.2522, 0.25], ["Cu", "4c", 0, 0.5292, 0.25], ["Sc", "4a", 0, 0, 0], ["S", "4c", 0, 0.9275, 0.25], ["S", "8f", 0, 0.3679, 0.5587]], "relaxed_in": "r²SCAN", "starting_structure": "a calculated one, made by putting other elements into a structure from the Materials Project or the Crystallography Open Database and relaxing it with the learned potential PET-OMat"}, "values": {"host_band_gap_eV": 1.89, "stable_charges": [1, 0], "transition_levels": [{"charges": "+1/0", "above_valence_band_eV": 1.85, "below_conduction_band_eV": 0.04, "kind": "shallow donor"}]}, "ground_state": {"method": "r²SCAN", "program": "our DFT code", "energy_above_hull_meV_per_atom": 0, "magnetic_order": "none"}, "notes_on_the_results": {"notes": ["VASP then ran HSE06 on two of the defect's structures and on the perfect cell, with the atoms held. Those are the states that were stable in r²SCAN or might become so, with any other spin that lay lowest in PBEsol but that neither of the two could hold, and the hybrid hasn't tested any other charge. The valence-band top is the perfect cell's highest level, moved by r²SCAN's step from its k-point to the true top, and the gap of 1.9 eV is HSE06's by our DFT code.", "As the Fermi level rises through the gap, the defect's charge goes from +1 to 0. (+1/0) is shallow: no deeper state of its electron was found, and a hydrogen-like model with a calculated band mass of 0.76 free-electron masses binds it by roughly 0.035 eV. No negative state was found to be stable in the gap.", "Counting from the valence-band top, the study from r²SCAN's energies, in the same gap, has (+1/0) shallow, about 0.035 eV from the conduction-band bottom by a hydrogen-like model.", "At a charge of +1, it has 8 S at 2.93 to 3.33 Å and 3 Cu at 3.43 to 3.53 Å, where Sr had 8 S at 2.96 to 3.36 Å and 3 Cu at 3.46 to 3.57 Å.", "In HSE06 some of the charge is in a band at a charge of 0, so that state is left out.", "Where La has a partly filled d or f shell, its levels are less sure, since its structures and spins come from semilocal functionals, and a hybrid too can misplace such a shell. At a charge of −1 the extra electrons spread widely from each of the search's usual starting structures that settled in PBEsol, whose conduction band lies too low. So four distorted starting structures were relaxed again at a k-point where that band lies 0.33 eV higher. None gave a settled structure with those electrons localised in the gap. A DX centre isn't ruled out.", "These further numbers aren't settled. A state at a charge of 0 isn't counted, since some of the charge is in a band. If it is counted, then by HSE06's own states, at +1 and 0, (+1/0) lies 0.00 eV below the conduction-band bottom. The energy of so spread an electron depends on the cell. At its one k-point, the perfect crystal's lowest empty level lies 0.32 eV above the conduction-band bottom, and the electron gains up to 0.11 eV by exchange with itself."], "on_the_method": {"known_error": "Twenty donors' levels were 0.13 eV from measured ones on average, but the eight deeper than 0.1 eV were 0.3 off and the worst 1.2."}}, "run_times": {"this_property": ["Our DFT code, r²SCAN single point (12 atoms, 48 k-points): 9 s on 4 vCPUs (Intel Xeon).", "Our DFT code, HSE06 single point with band energies (12 atoms, 96 k-points, bands at 1 k-point): 73 s on 16 vCPUs (AMD EPYC).", "Our DFT code, r²SCAN single point with band energies (12 atoms, 96 k-points, bands at 4 k-points): 16 s on 4 vCPUs (Intel Xeon).", "Our DFT code, r²SCAN DFPT Γ-point phonons, permittivity and Born charges with their ground state (12 atoms, 96 k-points, further k-points of its own for the field's response): 53 s on 16 vCPUs (AMD EPYC).", "pydefect, finite-size charge corrections, 10 runs: 2 to 4 s each on 4 vCPUs, summing to 24 s.", "Its runs, timed or not, include those on the perfect crystal, and the semilocal search for the defect's structures."]}}